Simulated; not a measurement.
{"formula": "Mo6SbS8", "space_group": "R-3", "property": "optical response and colour of a metal", "method": {"name": "r²SCAN", "program": "dft", "known_error": "In our tests on 21 metals, its reflectance near 633 nm missed the measured one by 4 percentage points in the median, but by 19 to 28 in copper, TiN and AuAl₂, and in an earlier test by 38 in VN."}, "notes": ["The spectrum is that of independent particles, without local fields or spin–orbit coupling. The free electrons' damping isn't calculated, but taken as 0.1 eV. The transitions between bands are smeared by 0.1 eV, and their lifetimes, which would smooth peaks and dips, are left out.", "A reflectance is a flat surface's at normal incidence, and the colour is that of its mirror reflection in daylight. They and ε are means over polarisations. The film is free-standing and has that mean ε, and the sunlight is AM1.5G. The sphere is far smaller than the wavelength, and a value for a range is a mean over photon energy.", "The lowest plasmon is taken as the first energy at which ε₁ rises through zero with an ε₂ under 2, or under 5 if that zero is sharp. The strongest peak of energy loss can lie far higher. Over 8 eV ε₁ often grazes zero, so the plasmon can be many eV wide, and another zero could have counted. Its energy hasn't been tested against measurement."], "values": {"unscreened_plasma_energy_of_free_electrons_eV": 1.5, "least_unscreened_plasma_energy_over_polarisations_eV": 1.14, "polarisation_of_plasmon_and_onset": "along c", "lowest_plasmon_eV": 22.06, "interband_onset_eV": null, "reflectance_percent": {"450 nm": 46, "550 nm": 44, "633 nm": 41, "650 nm": 40}, "permittivity_at_633_nm": {"ε1": 16, "ε2": 10}, "interband_ε2": {"0.5 eV": 20, "0.75 eV": 33, "1 eV": 21, "1.25 eV": 15, "1.5 eV": 9.3, "2 eV": 11, "3 eV": 17, "5 eV": 11}, "colour_CIELAB": {"L*": 72, "a*": -2, "b*": -3, "C*": 4}, "sunlight_absorbed_by_an_opaque_piece_percent": 55, "daylight_through_a_10_nm_film_percent": 27, "width_of_hyperbolic_range_eV": 0.0, "absorption_of_a_small_sphere_in_water_um2_per_um3": {"400 to 700 nm": 8.1, "700 to 1350 nm": 5.4}, "mean_interband_ε2_from_800_to_2500_nm": 21}, "structure": {"cell": {"a": 9.249, "c": 11.221}, "sites": [["Mo", "18f", 0.0159, 0.1738, 0.4011], ["Sb", "3a", 0, 0, 0], ["S", "6c", 0, 0, 0.2374], ["S", "18f", 0.0053, 0.3804, 0.2528]], "relaxed_in": "r²SCAN", "starting_structure": "a calculated one from the Materials Project"}, "ground_state": {"method": "r²SCAN", "program": "dft", "energy_above_hull_meV_per_atom": 88, "magnetic_order": "none"}, "notes_on_the_results": {"notes": ["The free electrons' plasma energy is 1.50 eV (1.1 across c and 2.0 along c). The plasmon is given for light polarised along c, where the crystal conducts best. That polarisation's ε₁ first rises through zero at 0.41 eV, but with an ε₂ of 10 that is too damped to count as a plasmon. The lowest zero that is sharp, or has little loss, is the plasmon at 22.06 eV.", "Up to 8 eV, the mean ε₂ of the transitions between bands has local peaks of 34 at 0.7 eV and 19 at 2.6 eV. For light polarised along c, the ε₂ of the transitions between bands is already over 1 at 0.3 eV, the lowest energy that is looked at, so no onset is given. A clear window, in which it stays under 1 just above the plasmon, is looked for only where the plasmon lies under 5 eV.", "At 633 nm, depending on the polarisation, it reflects 38% across c and 45% along c, a contrast of 7 points.", "Between 0.5 and 5 eV, a small sphere of it in water absorbs with its most prominent peak at 1.44 eV, where its cross-section for each volume is 7.9 μm² per μm³ and ε is 3.6 + 10i for the polarisation that absorbs most. By 5 eV that cross-section has risen further, to 46. The sphere's plasmon needs ε₁ near −3.5 and a small ε₂.", "From 3.27 eV to 4.41 eV, ε₁ is negative for one polarisation and positive for another, and that is the widest of several such stretches. But to count as hyperbolic it has to be larger in size than ε₂ in both, and no such range is 0.05 eV wide. Within that stretch it comes nearest at 4.07 eV, where ε is 1.1 + 14i across c and −1.1 + 15i along c."]}, "run_times": {"this_property": ["r²SCAN single point with independent-particle optics (15 atoms, 250 k-points, 111 empty bands): 35 min on 16 vCPUs (AMD EPYC)."]}}